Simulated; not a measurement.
{"step": "SiOCH(CH3)2* → CH3CH(CH3)O* + Si*", "face": "C54-TiSi₂(111)", "about": "Part of a network of reactions for the thermal atomic layer deposition of TiSi2 on itself. The slab was cut from the crystal at rev-vdW-DF2's lattice (a = 4.805, b = 8.267, c = 8.541 Å), and is 6.9 Å thick, with its lowest 42% of atoms held and Si outermost. In rev-vdW-DF2 it had the lowest surface energy of 26 endings of 9 low-index faces that aren't polar, each in its smallest cell, at chemical potentials midway between those of the film's equilibria with its two neighbouring solids. In rev-vdW-DF2's tests of this slab with Cl, CO and an adatom, a finer k-mesh than the energies' moved an energy of adsorption by up to 0.01 eV (1.1%), a wider cell (where the site was the same) by 0.006 eV (0.5%), and more held layers by 0.04 eV (3.5%), where the percentages are of those energies' mean size. The film is taken to be this form of the crystal, though it may grow in another, or be amorphous.", "method": "Plane-wave PAW DFT in our DFT code. rev-vdW-DF2 made the structures and vibrations, from starts that learned potentials proposed, and r²SCAN+rVV10, optB88-vdW and RPBE are single points on those structures. optB88-vdW is close kin to rev-vdW-DF2, so their agreement shows little, and RPBE has no dispersion, so it binds large fragments too weakly. A star marks what is adsorbed. Each fragment is alone in its cell on a clean face, where a film that grows is crowded and rough. Energies are electronic, with no zero-point energy unless they say so. The slab is Ti24Si48, with its lowest 30 atoms held, in a cell of 1.36 nm² by 25 Å, with a dipole correction. Its k-mesh is 2×2 shifted for structures and 3×3 for energies, which are extrapolated from a Gaussian smearing of 0.2 eV. Each energy had a search for lower electronic states. rev-vdW-DF2's also tested for a magnet, and the other methods have spin only where it found one. Wavenumbers are with the slab held still, so by the reduced mass the stretch of a bond to one of its atoms is too low, by up to about half where that atom is much the lighter. Reactants and products are each at their lowest found, and apart, from runs that aren't among those timed here. Atoms count as bonded within 1.22 times the sum of their covalent radii plus 0.1 Å, and hollows of different stacking aren't told apart.", "search": "The learned potential PET-MAD began 18 scans and 40 guesses with the bonds half made, and refined the lowest, which it also tried at 24 other places. Another learned potential climbed from 32 copies of the lowest tops. DFT tried 3 of the lowest paths, and a lower one may exist. Moves between sites and conformers are taken to be faster than the step. One calculator jumped between all these structures, which is the likely cause of any warning on its trajectory's energy.", "known_errors": ["Against 15 barriers of small molecules on Ru, Rh, Ir and NiAl, derived from measurements (three are those of functionals that match molecular beams, one of them RPBE), the mean absolute error was 0.41 eV (46% of the mean size) in rev-vdW-DF2, 0.50 (55%) in r²SCAN+rVV10, 0.35 (39%) in optB88-vdW and 0.16 (18%) in RPBE. On average rev-vdW-DF2 put the 7 from the gas 0.56 eV (77%) too low, the 5 splittings on the surface 0.29 eV (31%) too low and the 3 recombinations 0.28 eV (22%) too high. In rev-vdW-DF2, 29 differences between them of over 0.2 eV (0.87 on average) were 58% off, and 86% had the right sign. So rev-vdW-DF2 missed our pass mark (0.2 eV and 25%, with differences under 50% off and 85% right in sign). RPBE met it. Trends between faces are barely tested. No measured case had a halogen, a precursor or a large ligand, or was on Mo or a silicide.", "A random 162 steps were searched again on PET-MAD alone, about three times as hard and from another seed. In rev-vdW-DF2 its top was over 0.1 eV lower (about 14% of a typical barrier) in 24, and that much higher in 11. Only 10 of the lower ones were converged saddles that lead to the products, and those were at most 0.5 eV lower.", "As a test of the program alone, VASP made r²SCAN+rVV10 single points on the same structures for 1099 steps of smaller fragments without spin. Its barriers differed from our DFT code's by a mean 0.004 eV (0.6% of their mean size), and by at most 0.03."], "outcome": "The top is a saddle that was converged on DFT's forces, with a negative curvature along its mode. DFT relaxations from its two sides gave the structures before and after it. Those could stop at 0.05 eV/Å, so either may be a shelf and no true minimum.", "top_above_the_reactants_eV": {"r²SCAN+rVV10": 1.0, "optB88-vdW": 0.85, "RPBE": 0.88}, "reaction_energy_eV": {"rev-vdW-DF2": -0.02, "r²SCAN+rVV10": -0.08, "optB88-vdW": -0.07, "RPBE": 0.11, "range": "0.19 eV, of values near zero (0.06 eV without RPBE)", "signs": "differ, but only by RPBE's"}, "rates": {"about": "By transition-state theory, at kT/h over the highest in free energy of the top and the two sides, with no tunnelling, diffusion or count of equivalent paths. Where two fragments meet, a constant is per site, and is to be multiplied by both coverages. The adsorbate's atoms vibrate harmonically on a rigid slab, with imaginary modes and those under 50 cm⁻¹ raised to that, which understates the entropy of what is loosely bound.", "°C": [200, 300, 400], "forward": {"rev-vdW-DF2_zero_point_change_to_the_top_eV": -0.02, "rev-vdW-DF2_prefactor_over_the_top_at_300_°C_per_s": "1.7e+12", "log10_rate_constant_per_s": {"rev-vdW-DF2": [3.3, 4.8, 6.0], "r²SCAN+rVV10": [1.8, 3.6, 4.9], "optB88-vdW": [3.4, 4.9, 6.0], "RPBE": [3.0, 4.7, 5.8], "range": [1.6, 1.3, 1.1], "range_without_RPBE": [1.6, 1.3, 1.1]}}, "backward": {"rev-vdW-DF2_zero_point_change_to_the_top_eV": -0.01, "rev-vdW-DF2_prefactor_over_the_top_at_300_°C_per_s": "3.9e+12", "log10_rate_constant_per_s": {"rev-vdW-DF2": [3.3, 4.9, 6.1], "r²SCAN+rVV10": [1.2, 3.2, 4.6], "optB88-vdW": [2.9, 4.6, 5.8], "RPBE": [4.5, 5.9, 6.9], "range": [3.3, 2.7, 2.3], "range_without_RPBE": [2.1, 1.7, 1.5]}}}, "in_rev-vdW-DF2": {"apart": {"SiOCH(CH3)2*": "Si to 3 Si and 2 Ti", "CH3CH(CH3)O*": "O to 1 Si and 1 Ti", "Si*": "Si to 3 Si and 2 Ti"}, "along_the_path": {"before": {"eV_against_the_top_on_the_structures_mesh": -0.75, "parting_O11–Si12_Å": 1.63, "bonded": "Si to 3 Si and 2 Ti"}, "top": {"eV_against_the_top_on_the_structures_mesh": 0.0, "parting_O11–Si12_Å": 1.79, "bonded": "O to 1 Si; Si to 3 Si and 2 Ti"}, "after": {"eV_against_the_top_on_the_structures_mesh": -0.71, "parting_O11–Si12_Å": 3.33, "bonded": "O to 1 Si; Si to 4 Si and 2 Ti"}}, "at_the_top": {"bonds_to_the_slab_Å": {"O11–Si(s)": [2.11], "Si12–Si(s)": [2.43, 2.47, 2.53], "Si12–Ti(s)": [2.73, 2.8]}, "own_bonds_Å": {"C1–C5": 1.52, "C5–C7": 1.52, "C5–O11": 1.48, "O11–Si12": 1.79}, "bader_charge_e": -0.46, "bader_charges_e": {"C1": 0.01, "C5": 0.42, "C7": 0.03, "O11": -1.33, "Si12": 0.36}, "work_function_eV": {"clean": 4.68, "with_it": 4.17}, "d_band_centre_of_the_bonded_atoms_when_clean_eV": 1.08, "largest_move_of_a_slab_atom_Å": 0.72, "wavenumbers_cm-1": "55i 37 60 114 134 146 198 237 256 280 323 401 439 577 782 880 905 917 1076 1124 1155 1299 1316 1351 1367 1426 1427 1440 1451 2926 2929 2944 2998 3006 3015 3029", "structure_Å": "C1 0.00 0.00 2.78; H2 -0.60 -0.11 3.70; H3 0.03 -0.97 2.26; H4 -0.52 0.72 2.13; C5 1.40 0.47 3.13; H6 1.35 1.45 3.64; C7 2.17 -0.53 3.98; H8 3.19 -0.16 4.19; H9 2.25 -1.49 3.45; H10 1.65 -0.70 4.93; O11 2.21 0.72 1.92; Si12 2.10 2.07 0.76; Si(s) 2.67 -0.31 0.14; Ti(s) 1.32 2.23 -1.92; Ti(s) 4.18 1.51 -0.92; Si(s) 3.16 3.87 -0.56; Si(s) 0.09 3.31 0.23"}}, "notes_on_the_results": {"doubts": ["Si* moves an atom of the slab by 0.77 Å, so it doesn't simply lie on the face as that was cut."]}, "run_times": ["a search for a fragment's poses with the learned potential PET-MAD (84 atoms): 626 s on 16 vCPUs (AMD EPYC).", "a search for a step's saddles with the learned potential PET-MAD (84 atoms): 642 s on 16 vCPUs (AMD EPYC).", "rev-vdW-DF2 search for a saddle and its ends in our DFT code, with the learned potential PET-MAD choosing the steps, 2 runs (84 atoms): 938 to 1,342 s each on 16 vCPUs (AMD EPYC, Intel Xeon).", "rev-vdW-DF2 relaxation of a slab in our DFT code (72 atoms): 25 s on 16 vCPUs (AMD EPYC).", "rev-vdW-DF2 single point on a slab in our DFT code, with a search for lower electronic states, 3 runs (72 to 84 atoms): 14 to 650 s each on 16 vCPUs (AMD EPYC, Intel Xeon).", "r²SCAN+rVV10 single point on a slab in our DFT code, with a search for lower electronic states, 2 runs (72 to 84 atoms): 85 to 444 s each on 16 vCPUs (AMD EPYC, Intel Xeon).", "optB88-vdW single point on a slab in our DFT code, with a search for lower electronic states, 2 runs (72 to 84 atoms): 27 to 42 s each on 16 vCPUs (AMD EPYC).", "RPBE single point on a slab in our DFT code, with a search for lower electronic states, 2 runs (72 to 84 atoms): 19 to 75 s each on 16 vCPUs (AMD EPYC, Intel Xeon).", "searches for saddles and their ends with a learned potential, and not DFT (84 atoms): 30 s on one shared H100.", "rev-vdW-DF2 force constants of an adsorbate by finite differences in our DFT code, 2 runs (84 atoms): 475 to 1,426 s each on 16 vCPUs (AMD EPYC, Intel Xeon)."]}